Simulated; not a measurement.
{"formula": "Cs2MnBr4", "space_group": "Pnma", "property": "infrared spectrum", "method": {"name": "r²SCAN+U+rVV10 (U = 1.7 eV on Mn), from the harmonic vibrations at Γ and the Born charges, with those charges from Berry phases, and with the electronic permittivity in HSE06", "program": "dft", "known_error": "In our tests of r²SCAN on 200 measured infrared and Raman lines of 41 crystals, half of the frequencies were within 1.6% and nine in ten within 7%, soft ones worst, but no intensity was compared with a measurement; none of those tests was on a magnet."}, "notes": ["In our tests HSE06's electronic permittivity was 5% below the measured one in MnO, and 7 to 25% below PBEsol+U's in four oxides.", "By symmetry, the optical modes are 13Ag + 8B1g + 13B2g + 8B3g, seen in Raman spectra alone; 12B1u + 7B2u + 12B3u, seen in infrared spectra alone; and 8Au, seen in neither.", "Only a few kinds of bond are examined in naming a mode's motion, so it may also stretch others.", "The lines are at their harmonic, transverse frequencies. Stability away from Γ wasn't calculated. Intensities are areas, averaged over directions and for a mole of the formula as it's written. A relative one has the largest as 100, and is null where symmetry forbids the line. Brackets give the direction of the field that is absorbed. Only the main shares of the kinetic energy are given.", "The remaining notes are on the crystal's structure and ground state.", "A real form can lie above another if it is made at high pressure or temperature. DFT can also misrank two forms, as r²SCAN puts rutile above anatase, and hcp Co above bcc.", "In our tests on five chlorides and bromides, the gap in r²SCAN with a U was up to 1.5 eV too narrow.", "r²SCAN+U+rVV10 can choose the wrong magnetic order, or give one to a crystal that really has none."], "caution": "Some of these results are doubtful; see the notes after them.", "structure": {"cell": {"a": 10.223, "b": 7.71, "c": 13.523}, "sites": [["Cs", "4c", 0.0232, 0.25, 0.1684], ["Cs", "4c", 0.3709, 0.25, 0.9056], ["Mn", "4c", 0.2704, 0.25, 0.5775], ["Br", "4c", 0.0129, 0.25, 0.8984], ["Br", "4c", 0.1838, 0.25, 0.4045], ["Br", "8d", 0.1706, 0.5101, 0.6556]], "relaxed_in": "r²SCAN+U+rVV10 (U = 1.7 eV on Mn)", "starting_structure": "a measured one from the Crystallography Open Database"}, "values": {"infrared_active_lines": 31, "strongest_line_cm-1": 235, "its_intensity_km_per_mol": 96.4, "total_intensity_km_per_mol": 441, "highest_polar_longitudinal_frequency_cm-1": 254, "lines": [{"frequency_cm-1": 14, "symmetry": "B3g", "relative_intensity": null, "raman_active": true, "kinetic_energy": "Br 94%", "motion": "turns MnBr₄ groups"}, {"frequency_cm-1": 15, "symmetry": "B1g", "relative_intensity": null, "raman_active": true, "kinetic_energy": "Br 83%"}, {"frequency_cm-1": 18, "symmetry": "B2u (∥ b)", "relative_intensity": 4, "raman_active": false, "kinetic_energy": "Br 91%", "motion": "turns MnBr₄ groups"}, {"frequency_cm-1": 18, "symmetry": "Ag", "relative_intensity": null, "raman_active": true, "kinetic_energy": "Br 51%, Cs 45%"}, {"frequency_cm-1": 20, "symmetry": "Au", "relative_intensity": null, "raman_active": false, "kinetic_energy": "Br 60%, Cs 35%"}, {"frequency_cm-1": 21, "symmetry": "B1u (∥ c)", "relative_intensity": 2, "raman_active": false, "kinetic_energy": "Br 51%, Cs 41%"}, {"frequency_cm-1": 22, "symmetry": "B3u (∥ a)", "relative_intensity": 1, "raman_active": false, "kinetic_energy": "Cs 81%, Br 19%"}, {"frequency_cm-1": 23, "symmetry": "B2g", "relative_intensity": null, "raman_active": true, "kinetic_energy": "Cs 62%, Br 36%"}, {"frequency_cm-1": 27, "symmetry": "Au", "relative_intensity": null, "raman_active": false, "kinetic_energy": "Br 75%, Cs 22%"}, {"frequency_cm-1": 28, "symmetry": "Ag", "relative_intensity": null, "raman_active": true, "kinetic_energy": "Cs 81%, Br 18%"}, {"frequency_cm-1": 29, "symmetry": "B1u (∥ c)", "relative_intensity": 11, "raman_active": false, "kinetic_energy": "Cs 78%, Br 20%"}, {"frequency_cm-1": 30, "symmetry": "B1g", "relative_intensity": null, "raman_active": true, "kinetic_energy": "Cs 65%, Br 33%"}, {"frequency_cm-1": 32, "symmetry": "B3g", "relative_intensity": null, "raman_active": true, "kinetic_energy": "Br 62%, Cs 35%"}, {"frequency_cm-1": 34, "symmetry": "Au", "relative_intensity": null, "raman_active": false, "kinetic_energy": "Br 59%, Cs 40%"}, {"frequency_cm-1": 35, "symmetry": "B3g", "relative_intensity": null, "raman_active": true, "kinetic_energy": "Cs 47%, Br 47%"}, {"frequency_cm-1": 37, "symmetry": "B2g", "relative_intensity": null, "raman_active": true, "kinetic_energy": "Cs 72%, Br 24%"}, {"frequency_cm-1": 37, "symmetry": "Ag", "relative_intensity": null, "raman_active": true, "kinetic_energy": "Br 69%, Cs 20%", "motion": "shifts MnBr₄ groups"}, {"frequency_cm-1": 38, "symmetry": "B3u (∥ a)", "relative_intensity": 0, "raman_active": false, "kinetic_energy": "Br 57%, Cs 40%"}, {"frequency_cm-1": 39, "symmetry": "B1g", "relative_intensity": null, "raman_active": true, "kinetic_energy": "Cs 51%, Br 45%"}, {"frequency_cm-1": 39, "symmetry": "B2u (∥ b)", "relative_intensity": 9, "raman_active": false, "kinetic_energy": "Br 69%, Cs 30%"}, {"frequency_cm-1": 40, "symmetry": "Au", "relative_intensity": null, "raman_active": false, "kinetic_energy": "Cs 52%, Br 48%"}, {"frequency_cm-1": 43, "symmetry": "B3g", "relative_intensity": null, "raman_active": true, "kinetic_energy": "Cs 62%, Br 37%"}, {"frequency_cm-1": 43, "symmetry": "B2g", "relative_intensity": null, "raman_active": true, "kinetic_energy": "Br 57%, Cs 27%, Mn 16%", "motion": "shifts MnBr₄ groups"}, {"frequency_cm-1": 43, "symmetry": "B2u (∥ b)", "relative_intensity": 5, "raman_active": false, "kinetic_energy": "Cs 76%, Br 24%"}, {"frequency_cm-1": 46, "symmetry": "B1g", "relative_intensity": null, "raman_active": true, "kinetic_energy": "Br 90%", "motion": "turns MnBr₄ groups"}, {"frequency_cm-1": 47, "symmetry": "B3g", "relative_intensity": null, "raman_active": true, "kinetic_energy": "Br 61%, Cs 35%"}, {"frequency_cm-1": 48, "symmetry": "Ag", "relative_intensity": null, "raman_active": true, "kinetic_energy": "Cs 57%, Br 38%"}, {"frequency_cm-1": 49, "symmetry": "Ag", "relative_intensity": null, "raman_active": true, "kinetic_energy": "Br 55%, Cs 41%"}, {"frequency_cm-1": 49, "symmetry": "B2g", "relative_intensity": null, "raman_active": true, "kinetic_energy": "Br 55%, Cs 39%"}, {"frequency_cm-1": 50, "symmetry": "B1u (∥ c)", "relative_intensity": 5, "raman_active": false, "kinetic_energy": "Br 83%, Cs 16%", "motion": "turns MnBr₄ groups"}, {"frequency_cm-1": 51, "symmetry": "Au", "relative_intensity": null, "raman_active": false, "kinetic_energy": "Br 63%, Cs 34%"}, {"frequency_cm-1": 51, "symmetry": "B2u (∥ b)", "relative_intensity": 19, "raman_active": false, "kinetic_energy": "Br 70%, Cs 27%"}, {"frequency_cm-1": 52, "symmetry": "B3u (∥ a)", "relative_intensity": 5, "raman_active": false, "kinetic_energy": "Cs 57%, Br 39%"}, {"frequency_cm-1": 53, "symmetry": "B1g", "relative_intensity": null, "raman_active": true, "kinetic_energy": "Br 53%, Cs 46%"}, {"frequency_cm-1": 57, "symmetry": "B2g", "relative_intensity": null, "raman_active": true, "kinetic_energy": "Br 69%, Cs 29%"}, {"frequency_cm-1": 58, "symmetry": "B3u (∥ a)", "relative_intensity": 0, "raman_active": false, "kinetic_energy": "Br 73%, Mn 15%"}, {"frequency_cm-1": 61, "symmetry": "B1u (∥ c)", "relative_intensity": 6, "raman_active": false, "kinetic_energy": "Cs 60%, Br 39%"}, {"frequency_cm-1": 61, "symmetry": "Ag", "relative_intensity": null, "raman_active": true, "kinetic_energy": "Br 51%, Cs 41%"}, {"frequency_cm-1": 62, "symmetry": "B3u (∥ a)", "relative_intensity": 7, "raman_active": false, "kinetic_energy": "Cs 57%, Br 43%"}, {"frequency_cm-1": 66, "symmetry": "B2g", "relative_intensity": null, "raman_active": true, "kinetic_energy": "Cs 55%, Br 39%"}, {"frequency_cm-1": 67, "symmetry": "Au", "relative_intensity": null, "raman_active": false, "kinetic_energy": "Br 84%", "motion": "bends MnBr₄ groups"}, {"frequency_cm-1": 67, "symmetry": "B2u (∥ b)", "relative_intensity": 12, "raman_active": false, "kinetic_energy": "Br 89%"}, {"frequency_cm-1": 68, "symmetry": "B1u (∥ c)", "relative_intensity": 6, "raman_active": false, "kinetic_energy": "Cs 53%, Br 35%"}, {"frequency_cm-1": 69, "symmetry": "B1g", "relative_intensity": null, "raman_active": true, "kinetic_energy": "Br 89%", "motion": "bends MnBr₄ groups"}, {"frequency_cm-1": 72, "symmetry": "B3g", "relative_intensity": null, "raman_active": true, "kinetic_energy": "Br 88%", "motion": "bends MnBr₄ groups"}, {"frequency_cm-1": 72, "symmetry": "Ag", "relative_intensity": null, "raman_active": true, "kinetic_energy": "Br 49%, Cs 42%"}, {"frequency_cm-1": 73, "symmetry": "B1u (∥ c)", "relative_intensity": 17, "raman_active": false, "kinetic_energy": "Br 49%, Cs 46%"}, {"frequency_cm-1": 73, "symmetry": "B2g", "relative_intensity": null, "raman_active": true, "kinetic_energy": "Br 50%, Cs 47%"}, {"frequency_cm-1": 74, "symmetry": "B3u (∥ a)", "relative_intensity": 0, "raman_active": false, "kinetic_energy": "Br 71%, Cs 24%", "motion": "bends MnBr₄ groups"}, {"frequency_cm-1": 75, "symmetry": "B2g", "relative_intensity": null, "raman_active": true, "kinetic_energy": "Br 65%, Cs 27%", "motion": "bends MnBr₄ groups"}, {"frequency_cm-1": 76, "symmetry": "B3u (∥ a)", "relative_intensity": 21, "raman_active": false, "kinetic_energy": "Cs 45%, Br 38%, Mn 17%"}, {"frequency_cm-1": 78, "symmetry": "B1u (∥ c)", "relative_intensity": 2, "raman_active": false, "kinetic_energy": "Br 81%, Cs 17%", "motion": "bends MnBr₄ groups"}, {"frequency_cm-1": 80, "symmetry": "Au", "relative_intensity": null, "raman_active": false, "kinetic_energy": "Br 75%, Mn 18%", "motion": "bends MnBr₄ groups"}, {"frequency_cm-1": 80, "symmetry": "B1g", "relative_intensity": null, "raman_active": true, "kinetic_energy": "Br 71%, Mn 21%", "motion": "bends MnBr₄ groups"}, {"frequency_cm-1": 80, "symmetry": "B3g", "relative_intensity": null, "raman_active": true, "kinetic_energy": "Br 78%, Mn 19%", "motion": "bends MnBr₄ groups"}, {"frequency_cm-1": 81, "symmetry": "B2u (∥ b)", "relative_intensity": 2, "raman_active": false, "kinetic_energy": "Br 72%, Mn 22%", "motion": "bends MnBr₄ groups"}, {"frequency_cm-1": 81, "symmetry": "Ag", "relative_intensity": null, "raman_active": true, "kinetic_energy": "Br 55%, Cs 32%", "motion": "bends MnBr₄ groups"}, {"frequency_cm-1": 83, "symmetry": "Ag", "relative_intensity": null, "raman_active": true, "kinetic_energy": "Br 62%, Cs 32%", "motion": "bends MnBr₄ groups"}, {"frequency_cm-1": 84, "symmetry": "B1u (∥ c)", "relative_intensity": 0, "raman_active": false, "kinetic_energy": "Br 50%, Cs 27%, Mn 23%", "motion": "bends MnBr₄ groups"}, {"frequency_cm-1": 86, "symmetry": "B3u (∥ a)", "relative_intensity": 5, "raman_active": false, "kinetic_energy": "Br 66%, Cs 27%", "motion": "bends MnBr₄ groups"}, {"frequency_cm-1": 87, "symmetry": "B2g", "relative_intensity": null, "raman_active": true, "kinetic_energy": "Br 64%, Cs 23%", "motion": "bends MnBr₄ groups"}, {"frequency_cm-1": 92, "symmetry": "Ag", "relative_intensity": null, "raman_active": true, "kinetic_energy": "Br 82%", "motion": "bends MnBr₄ groups"}, {"frequency_cm-1": 93, "symmetry": "B1u (∥ c)", "relative_intensity": 0, "raman_active": false, "kinetic_energy": "Br 72%, Cs 20%", "motion": "bends MnBr₄ groups"}, {"frequency_cm-1": 93, "symmetry": "B3u (∥ a)", "relative_intensity": 20, "raman_active": false, "kinetic_energy": "Br 73%, Cs 16%", "motion": "bends MnBr₄ groups"}, {"frequency_cm-1": 94, "symmetry": "B2g", "relative_intensity": null, "raman_active": true, "kinetic_energy": "Br 72%, Cs 18%", "motion": "bends MnBr₄ groups"}, {"frequency_cm-1": 171, "symmetry": "B3u (∥ a)", "relative_intensity": 1, "raman_active": false, "kinetic_energy": "Br 99%", "motion": "stretches Mn–Br symmetrically"}, {"frequency_cm-1": 172, "symmetry": "B2g", "relative_intensity": null, "raman_active": true, "kinetic_energy": "Br 98%", "motion": "stretches Mn–Br symmetrically"}, {"frequency_cm-1": 172, "symmetry": "Ag", "relative_intensity": null, "raman_active": true, "kinetic_energy": "Br 98%", "motion": "stretches Mn–Br symmetrically"}, {"frequency_cm-1": 173, "symmetry": "B1u (∥ c)", "relative_intensity": 0, "raman_active": false, "kinetic_energy": "Br 98%", "motion": "stretches Mn–Br symmetrically"}, {"frequency_cm-1": 226, "symmetry": "Ag", "relative_intensity": null, "raman_active": true, "kinetic_energy": "Mn 62%, Br 38%", "motion": "stretches Mn–Br antisymmetrically"}, {"frequency_cm-1": 230, "symmetry": "B2g", "relative_intensity": null, "raman_active": true, "kinetic_energy": "Mn 62%, Br 38%", "motion": "stretches Mn–Br antisymmetrically"}, {"frequency_cm-1": 230, "symmetry": "B1u (∥ c)", "relative_intensity": 87, "raman_active": false, "kinetic_energy": "Mn 61%, Br 39%", "motion": "stretches Mn–Br antisymmetrically"}, {"frequency_cm-1": 235, "symmetry": "B1g", "relative_intensity": null, "raman_active": true, "kinetic_energy": "Mn 64%, Br 35%", "motion": "stretches Mn–Br antisymmetrically"}, {"frequency_cm-1": 235, "symmetry": "Au", "relative_intensity": null, "raman_active": false, "kinetic_energy": "Mn 65%, Br 35%", "motion": "stretches Mn–Br antisymmetrically"}, {"frequency_cm-1": 235, "symmetry": "B3g", "relative_intensity": null, "raman_active": true, "kinetic_energy": "Mn 65%, Br 35%", "motion": "stretches Mn–Br antisymmetrically"}, {"frequency_cm-1": 235, "symmetry": "B2u (∥ b)", "relative_intensity": 100, "raman_active": false, "kinetic_energy": "Mn 65%, Br 35%", "motion": "stretches Mn–Br antisymmetrically"}, {"frequency_cm-1": 237, "symmetry": "B3u (∥ a)", "relative_intensity": 80, "raman_active": false, "kinetic_energy": "Mn 62%, Br 37%", "motion": "stretches Mn–Br antisymmetrically"}, {"frequency_cm-1": 242, "symmetry": "Ag", "relative_intensity": null, "raman_active": true, "kinetic_energy": "Mn 67%, Br 33%", "motion": "stretches Mn–Br antisymmetrically"}, {"frequency_cm-1": 243, "symmetry": "B1u (∥ c)", "relative_intensity": 3, "raman_active": false, "kinetic_energy": "Mn 67%, Br 33%", "motion": "stretches Mn–Br antisymmetrically"}, {"frequency_cm-1": 244, "symmetry": "B3u (∥ a)", "relative_intensity": 25, "raman_active": false, "kinetic_energy": "Mn 64%, Br 35%", "motion": "stretches Mn–Br antisymmetrically"}, {"frequency_cm-1": 245, "symmetry": "B2g", "relative_intensity": null, "raman_active": true, "kinetic_energy": "Mn 66%, Br 34%", "motion": "stretches Mn–Br antisymmetrically"}]}, "ground_state": {"method": "r²SCAN+U+rVV10", "program": "dft", "energy_above_hull_meV_per_atom": 23, "magnetic_order": "antiferromagnetic"}, "notes_on_the_results": {"notes": ["The second strongest line, at 230 cm⁻¹, is 87% as strong as the strongest, so a small error could make them change places.", "The Born charges, as means over directions and each element's atoms, are 1.30 for Cs, 1.79 for Mn and −1.10 for Br. A line's dipole needn't follow from the mean Born charges, since their principal values run from −1.61 to −0.79 for Br.", "The lowest vibration at Γ, at 14 cm⁻¹, is too near zero to tell whether the crystal would distort.", "The remaining notes are on the crystal's structure and ground state.", "Another structure of this formula, one built by analogy in space group I4/mmm, lies 12 meV per atom below the crystal."]}, "run_times": {"this_property": ["r²SCAN+U+rVV10 finite-difference Γ-point phonons with their ground state (28 atoms, 12 k-points, spin-polarised): 22 min on 16 vCPUs (Intel Xeon).", "r²SCAN+U+rVV10 single point with Berry-phase polarisation, 27 runs (28 atoms, 18 k-points, spin-polarised): 19 to 76 s each on 16 vCPUs, summing to 21 min.", "HSE06 single point (28 atoms, 4 k-points, spin-polarised): 1.8 min on 16 vCPUs (Intel Xeon).", "HSE06 DFPT permittivity and Born charges with their ground state (28 atoms, 4 k-points, further k-points of its own for the field's response, spin-polarised): 17 min on 32 vCPUs (Intel Xeon).", "Together these used 21 vCPU-hours."]}}